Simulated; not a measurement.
{"formula": "SrYCuSeS2", "space_group": "Cmcm", "property": "dielectric response", "method": {"name": "r²SCAN perturbation theory, at 0 K", "program": "dft", "known_error": "In our tests against measurements, in r²SCAN, electronic permittivities over 5, in transition metals' compounds, were typically 16% too high (12 crystals), and static ones under 20 in those compounds were 13% off (10, mostly measured at room temperature)."}, "notes": ["In our tests on crystals that have gaps under 1.5 eV and no Pb or Bi, the electronic permittivity was up to 40% off.", "Our six compounds of Cu had electronic permittivities 15 to 38% too high.", "The indices and the reflectance, at normal incidence, hold well below the gap and above the vibrations, and the polarisability is by Clausius and Mossotti's relation. A single permittivity is a mean over directions, and the single index and the reflectance follow from the mean electronic permittivity. The principal indices are listed lowest first, and the birefringence is their spread.", "Tensors have x along a and y in the plane of a and b, and a Born tensor is that of the atom at its site's listed position, with a row for each direction of the field.", "The listed frequencies are harmonic, at Γ and transverse, with each degenerate set given once. Stability away from Γ wasn't calculated.", "The remaining notes are on the crystal's structure and ground state.", "r²SCAN puts Cu's and Ag's filled d levels too high, so such a compound's gap is typically 0.6 to 1.1 eV too narrow, and can close."], "caution": "Some of these results are doubtful; see the notes after them.", "values": {"static_permittivity": 14.4, "electronic_permittivity": 6.04, "ionic_permittivity": 8.34, "refractive_index": 2.46, "principal_refractive_indices": [2.321, 2.518, 2.528], "birefringence": 0.207, "reflectance_below_the_gap": 0.178, "electronic_polarisability_Å3_per_formula_unit": 20.8, "static_permittivity_tensor": [[14.3, 0, 0], [0, 11.2, 0], [0, 0, 17.7]], "electronic_permittivity_tensor": [[6.34, 0, 0], [0, 5.39, 0], [0, 0, 6.39]], "born_charges_e": [{"site": "Sr", "mean": 2.77, "tensor": [[2.65, 0, 0], [0, 3.41, 0], [0, 0, 2.24]]}, {"site": "Y", "mean": 3.71, "tensor": [[4.33, 0, 0], [0, 2.17, 0.15], [0, 0.39, 4.64]]}, {"site": "Cu", "mean": 0.33, "tensor": [[0.45, 0, 0], [0, 0.39, 0], [0, 0, 0.15]]}, {"site": "Se", "mean": -2.19, "tensor": [[-1.96, 0, 0], [0, -1.85, 0], [0, 0, -2.76]]}, {"site": "S", "mean": -2.31, "tensor": [[-2.74, 0, 0], [0, -2.06, 0.32], [0, 0.47, -2.14]]}], "infrared_active_frequencies_cm-1": [49, 86, 106, 109, 111, 128, 141, 158, 162, 179, 191, 205, 222, 257, 262, 285], "permittivity_that_each_adds": [1.12, 0.14, 0.63, 0.03, 0.42, 0.12, 0.87, 0.02, 0.62, 1.37, 0.2, 1.85, 0.54, 0.0, 0.36, 0.05], "other_optical_frequencies_cm-1": [63, 70, 73, 79, 104, 108, 126, 161, 167, 174, 199, 212, 217, 246, 268, 271, 274], "highest_polar_longitudinal_frequency_cm-1": 305}, "structure": {"cell": {"a": 3.974, "b": 13.28, "c": 10.52}, "sites": [["Sr", "4c", 0, 0.2379, 0.25], ["Y", "4a", 0, 0, 0], ["Cu", "4c", 0, 0.5276, 0.25], ["Se", "4c", 0, 0.9156, 0.25], ["S", "8f", 0, 0.3689, 0.5734]], "relaxed_in": "r²SCAN", "starting_structure": "a calculated one from the Open Quantum Materials Database"}, "ground_state": {"method": "r²SCAN", "program": "dft", "energy_above_hull_meV_per_atom": 16, "magnetic_order": "none"}, "notes_on_the_results": {"notes": ["The k-mesh may be coarse for the vibrations. It wasn't refined further, since a small error in their forces would change the static permittivity by under 4%.", "Of the 8.34 that the ions add to the mean permittivity, 1.85 comes from the vibration at 205 cm⁻¹ (kinetic energy 74% S and 21% Y), 1.37 from that at 179 cm⁻¹ (49% Y and 48% Se) and 1.12 from that at 49 cm⁻¹ (47% Sr, 27% Y, 12% Se and 11% S). The polar vibrations' mean frequency, weighted by what each adds and taken over inverse squares, is 105 cm⁻¹.", "The lowest optical vibration's kinetic energy is 47% Sr, 27% Y, 12% Se and 11% S, and the highest one's 78% S and 18% Y.", "The structure's symmetry forbids piezoelectricity."]}, "run_times": {"this_property": ["r²SCAN DFPT Γ-point phonons, permittivity and Born charges with their ground state (12 atoms, 81 k-points, further k-points of its own for the field's response): 90 s on 16 vCPUs (Intel Xeon)."]}}